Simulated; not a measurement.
{"formula": "La6Ga2Bi", "space_group": "Immm", "property": "orbital make-up of the electronic states", "method": {"name": "r²SCAN, with Löwdin's projections of the states", "program": "our DFT code", "known_error": "In our tests on 61 crystals, our DFT code and VASP agreed within 0.05 eV on a centre and 1 point on a share nine times in ten, but another choice of orbitals often changes a share by 10 to 60% of itself, and typically moves a centre by 0.1 eV, or by 0.3 for an early metal's d and 0.7 for a metal's p."}, "notes": ["Our DFT code projects the states on free atoms' orbitals, made orthogonal by Löwdin's method, and our own script averages over energy, so counts and shares are approximate.", "A shell's centre is the mean energy of the middle 80% of its filled states, over all its element's atoms, and its marks are the means around their 10% and 90% points. Its count includes its share of the bonds, so a formally empty shell has one too.", "Energies are from the Fermi level, and states are counted down to −12 eV, or −17 for La 5d, Ga 4s, Ga 4p, Bi 6s and Bi 6p. A shell may have gaps between its marks, so its centre is a mean and needn't be a level. Weight in a distant band can pull a mark far out, and the centre too.", "Densities of states are of both spins, and are converged to about 5%, except beside narrow peaks and in dips. Those at the Fermi level are averaged over about 0.1 eV, so beside a steep edge they take in its tail.", "The rest of the states lies in shells that aren't named, such as most elements' outer s, or in no orbital, as between the atoms. Most metals' empty p shells aren't projected on, so their neighbours' counts and shares take in part of that weight.", "The d shell of La is wide enough to take in part of the neighbours' states, so its weight in the filled states and at the Fermi level can be too high.", "The f shell of La is empty in the free atom, so its count is mixed in from other states, and its weight in the filled states and at the Fermi level depends much on the projection.", "These states are calculated without spin–orbit coupling, which would split Bi 6p."], "caution": "The crystal's structure or ground state is in some doubt; see the notes after the results.", "structure": {"cell": {"a": 9.911, "b": 10.447, "c": 11.334}, "sites": [["La", "8l", 0, 0.2951, 0.238], ["La", "8m", 0.2062, 0, 0.178], ["La", "8n", 0.2836, 0.3065, 0], ["Ga", "4g", 0, 0.1276, 0], ["Ga", "4i", 0, 0, 0.3855], ["Bi", "2b", 0, 0.5, 0.5], ["Bi", "2d", 0.5, 0, 0.5]], "relaxed_in": "r²SCAN", "starting_structure": "a calculated one from the Alexandria database"}, "values": {"filled_shells": {"La 5d": {"electrons_per_atom": 2.1, "centre_eV": -1.19, "lower_mark_eV": -4.0, "upper_mark_eV": -0.2}, "La 4f": {"electrons_per_atom": 0.1, "centre_eV": -0.86, "lower_mark_eV": -3.0, "upper_mark_eV": -0.2}, "Ga 4s": {"electrons_per_atom": 1.1, "centre_eV": -5.77, "lower_mark_eV": -6.8, "upper_mark_eV": -4.0}, "Ga 4p": {"electrons_per_atom": 2.2, "centre_eV": -1.23, "lower_mark_eV": -3.7, "upper_mark_eV": -0.3}, "Bi 6s": {"electrons_per_atom": 1.6, "centre_eV": -10.9, "lower_mark_eV": -11.0, "upper_mark_eV": -10.5}, "Bi 6p": {"electrons_per_atom": 3.6, "centre_eV": -2.57, "lower_mark_eV": -3.1, "upper_mark_eV": -1.3}}, "states_at_the_fermi_level_per_eV_per_atom": 0.77, "mean_states_per_eV_per_atom_in_ranges_from_the_fermi_level": {"−1.5 to 0 eV": 1.03, "−0.3 to 0 eV": 0.96, "0 to 0.3 eV": 0.9, "0 to 1.5 eV": 1.28}, "shares_at_the_fermi_level_percent": {"La 5d": 74, "Ga 4p": 9, "La 4f": 7, "Bi 6p": 1, "the rest": 9}, "states_at_the_fermi_level_per_eV_per_atom_of_its_element": {"La 5d": 0.86, "La 4f": 0.075, "Ga 4s": 0.014, "Ga 4p": 0.31, "Bi 6s": 0.009, "Bi 6p": 0.083}}, "ground_state": {"method": "r²SCAN", "program": "our DFT code", "energy_above_hull_meV_per_atom": 66, "magnetic_order": "ferromagnetic", "kind_of_order_is_decided_in_this_method": false}, "notes_on_the_results": {"notes": ["Within 1.5 eV of the Fermi level the density of states, per eV and atom and averaged over about 0.1 eV, is highest (2.14) at the upper end of that range. Within 1.5 eV of the Fermi level it is lowest (0.66) at −1.40 eV.", "The remaining notes are on the crystal's structure and ground state.", "The magnetic order is undecided, since the lowest states are too close to rank with confidence. DFT often gives a metal weak moments that the real one lacks, so this one's may not be real."]}, "run_times": {"this_property": ["Our DFT code, r²SCAN single point with density of states (18 atoms, 5×5×5 k-mesh, 9×9×9 k-mesh for the density of states, spin-polarised): 9.4 min on 16 vCPUs (Intel Xeon)."]}}